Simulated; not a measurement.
{"formula": "C12H9Br2O4P", "space_group": "Pc", "property": "orbital make-up of the electronic states", "method": {"name": "r²SCAN+rVV10, with Löwdin's projections of the states", "program": "our DFT code", "known_error": "In our tests on 61 crystals, our DFT code and VASP agreed within 0.05 eV on a centre and 1 point on a share nine times in ten, but another choice of orbitals often changes a share by 10 to 60% of itself, and typically moves a centre by 0.1 eV, or by 0.3 for an early metal's d and 0.7 for a metal's p."}, "notes": ["Our DFT code projects the states on free atoms' orbitals, made orthogonal by Löwdin's method, and our own script averages over energy, so counts and shares are approximate.", "A shell's centre is the mean energy of the middle 80% of its filled states, over all its element's atoms, and its marks are the means around their 10% and 90% points. Its count includes its share of the bonds, so a formally empty shell has one too.", "Energies are from the valence-band top, and states are counted down to −12 eV. A shell may have gaps between its marks, so its centre is a mean and needn't be a level. Weight in a distant band can pull a mark far out, and the centre too.", "The shares of the highest filled and the lowest empty state are means over any states that are degenerate with them. Those within 0.3 eV can differ, since a flatter band nearby can outweigh that state.", "The rest of the states lies in shells that aren't named, such as most elements' outer s, or in no orbital, as between the atoms.", "These states are calculated without spin–orbit coupling, which would split Br 4p.", "The remaining notes are on the crystal's structure and ground state.", "The gap in r²SCAN+rVV10 is typically 20 to 30% too narrow, by our tests."], "caution": "Some of these results are doubtful; see the notes after them.", "structure": {"cell": {"a": 11.548, "b": 4.662, "c": 12.778, "beta": 109.63}, "sites": [["C", "2a", 0, 0.0091, 0], ["C", "2a", 0.0387, 0.1637, 0.0988], ["C", "2a", 0.2897, 0.1006, 0.3839], ["C", "2a", 0.3309, 0.0347, 0.8062], ["C", "2a", 0.3611, 0.3131, 0.4512], ["C", "2a", 0.4419, 0.0447, 0.2945], ["C", "2a", 0.473, 0.3905, 0.4407], ["C", "2a", 0.5133, 0.2578, 0.3619], ["C", "2a", 0.8019, 0.2374, 0.9485], ["C", "2a", 0.8403, 0.3899, 0.0474], ["C", "2a", 0.8818, 0.0449, 0.9251], ["C", "2a", 0.9583, 0.3523, 0.1229], ["H", "2a", 0.0621, 0.1438, 0.4829], ["H", "2a", 0.1302, 0.135, 0.1581], ["H", "2a", 0.2029, 0.0408, 0.3926], ["H", "2a", 0.2759, 0.2042, 0.7551], ["H", "2a", 0.4732, 0.0607, 0.7335], ["H", "2a", 0.6001, 0.321, 0.3536], ["H", "2a", 0.6537, 0.0621, 0.6709], ["H", "2a", 0.7095, 0.2677, 0.8908], ["H", "2a", 0.8512, 0.0766, 0.3484], ["P", "2a", 0.6561, 0.4711, 0.1145], ["O", "2a", 0.5425, 0.3919, 0.0072], ["O", "2a", 0.6201, 0.2756, 0.6716], ["O", "2a", 0.6939, 0.2093, 0.1831], ["O", "2a", 0.7617, 0.4144, 0.5715], ["Br", "2a", 0.006, 0.4508, 0.7604], ["Br", "2a", 0.3055, 0.4989, 0.5571]], "relaxed_in": "r²SCAN+rVV10", "starting_structure": "a measured one from the Crystallography Open Database"}, "values": {"filled_shells": {"C 2p": {"electrons_per_atom": 2.8, "centre_eV": -4.5, "lower_mark_eV": -9.3, "upper_mark_eV": -0.5}, "H 1s": {"electrons_per_atom": 0.7, "centre_eV": -5.75, "lower_mark_eV": -9.9, "upper_mark_eV": -3.0}, "P 3p": {"electrons_per_atom": 1.1, "centre_eV": -7.1, "lower_mark_eV": -10.3, "upper_mark_eV": -3.4}, "O 2p": {"electrons_per_atom": 4.8, "centre_eV": -4.64, "lower_mark_eV": -9.6, "upper_mark_eV": -2.1}, "Br 4p": {"electrons_per_atom": 5.0, "centre_eV": -2.15, "lower_mark_eV": -5.3, "upper_mark_eV": -0.5}}, "shares_within_0.3_eV_of_the_valence_band_top_percent": {"C 2p": 65, "Br 4p": 31, "O 2p": 3, "the rest": 1}, "shares_within_0.3_eV_of_the_conduction_band_bottom_percent": {"C 2p": 82, "Br 4p": 5, "H 1s": 1, "O 2p": 1, "the rest": 11}, "shares_of_the_highest_filled_state_percent": {"C 2p": 68, "Br 4p": 28, "O 2p": 3, "the rest": 1}, "shares_of_the_lowest_empty_state_percent": {"C 2p": 87, "Br 4p": 3, "H 1s": 1, "the rest": 8}}, "ground_state": {"method": "r²SCAN+rVV10", "program": "our DFT code", "energy_above_hull_meV_per_atom": 205, "magnetic_order": "none"}, "notes_on_the_results": {"notes": ["What a shell has below the lowest energy that is counted, as in the 2s bands of N, O and F, is left out, so its count can be short. That limit may run through a band here, so the marks and centres of P 3p may depend on it.", "The remaining notes are on the crystal's structure and ground state.", "Its volume ends 5% smaller than in the measured structure from which it began. The calculation leaves out thermal and zero-point expansion."]}, "run_times": {"this_property": ["Our DFT code, r²SCAN+rVV10 single point with density of states (56 atoms, 54 k-points, 300-point k-mesh for the density of states): 4.0 min on 16 vCPUs (Intel Xeon)."]}}